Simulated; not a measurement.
{"formula": "YNi2Ge2", "space_group": "P4/nmm", "property": "Bader charges", "method": {"name": "r²SCAN, with Bader's analysis of the density", "program": "our DFT code", "known_error": "In our tests on over 100 crystals, our DFT code's and VASP's mean charges of an element differed by 0.01 e in the median, and by about 0.3 e at most, in perchlorates, where our DFT code's match a calculation with all the electrons."}, "notes": ["Sites are numbered by element in the order of the structure's list, and are given only where an element's atoms differ by 0.05 e or more.", "A Bader charge is not an oxidation state: in a salt it's usually smaller, and in an alloy it also counts how the atoms share the space.", "Our own script averages the atoms' charges, and gives any maximum of the density on a bond between two like atoms of a non-metal or metalloid to those atoms.", "Electrons between the atoms, as in an electride, count as an atom's unless the density has a maximum there."], "caution": "The crystal's structure or ground state is in some doubt; see the notes after the results.", "structure": {"origin_choice": 2, "cell": {"a": 4.047, "c": 9.609}, "sites": [["Y", "2c", 0.25, 0.25, 0.2484], ["Ni", "2a", 0.75, 0.25, 0], ["Ni", "2c", 0.25, 0.25, 0.6261], ["Ge", "2b", 0.75, 0.25, 0.5], ["Ge", "2c", 0.25, 0.25, 0.8699]], "relaxed_in": "r²SCAN", "starting_structure": "a calculated one from the Alexandria database"}, "values": {"mean_charges_e": {"Y": 1.75, "Ni": -0.51, "Ge": -0.37}, "charges_of_unlike_sites_e": {"Ni1": -0.37, "Ni2": -0.64, "Ge1": -0.23, "Ge2": -0.51}, "mean_basin_volumes_Å3": {"Y": 14.9, "Ni": 14.4, "Ge": 17.5}}, "ground_state": {"method": "r²SCAN", "program": "our DFT code", "energy_above_hull_meV_per_atom": 6, "magnetic_order": "none"}, "notes_on_the_results": {"notes": ["The remaining notes are on the crystal's structure and ground state.", "The crystal lies 6 meV per atom above another structure of this formula, one from the Materials Project in space group I4/mmm."]}, "run_times": {"this_property": ["Our DFT code, r²SCAN single point with Bader charges (10 atoms, 576 k-points): 42 s on 4 vCPUs (AMD EPYC)."]}}